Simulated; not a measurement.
{"material": "ZrO2 with Eu on 12.5% of the cation sites and compensating vacancies on 3.12% of the O sites, stress-free", "series": ["ZrO2 with 4 X on cation sites and 2 anion vacancies, in a cell of 32 formula units, stress-free: the element X changes", "Fluorite oxides with 4 Eu on cation sites and 2 anion vacancies, in a cell of 32 formula units, stress-free: the host changes", "ZrO2 with 2n Eu on cation sites and n anion vacancies, in a cell of 32 formula units, stress-free: the number n changes"], "method": "Plane-wave PAW DFT in our DFT code, with static nuclei, in a neutral periodic cell of 32 formula units, Zr28Eu4O62. Structures were searched with the learned potential PET-MAD, which also proposed the steps, and relaxed on r²SCAN+rVV10's forces at the k-point (¼, ¼, ¼). Values in r²SCAN, PBEsol and LDA are each relaxed again in that functional, on its own lattice, and HSE06's are single points on the r²SCAN+rVV10 structures. Energies, gaps and charges are taken on four k-points that include Γ, after a search for lower electronic states, which also tries spin in the main method, and in the others if the gap is narrow. A gap is between the last filled and the first empty level there, a defect's included. The smooth cutoff is centred at 570 eV, or 510 eV in HSE06. The cell's edges are free and its angles held, but for the monoclinic phase's own. The polar phase's long axis is a, its polar and spacer layers alternate along b, and its polar axis is c. Space groups are those of the pure oxides. Each phase was tested for a plateau by relaxing its atoms further, towards 0.001 eV/Å, and then its cell if they moved, and any fall of over 0.5 meV per formula unit was kept. The cations are in one fixed quasi-random arrangement. The 4f shell of Eu is held in the core. Coordinations are Hoppe's effective ones, with their weighted bond lengths. PET-MAD tried each compensating vacancy or guest anion on each site in turn, separately in each stress-free phase. With several such vacancies that reaches only a few of their arrangements, so a phase's lowest one may lie several to tens of meV per formula unit under the one that is given. The search for the tetragonal phase leans against forms in which Hf and Zr lose their eighth bond, and of two searches for a sevenfold phase, one that keeps it whole is preferred to one that half collapses. Two cells' levels are lined up by the mean electrostatic potential at their O atoms. There is no vibrational, surface or interface energy.", "known_errors": ["The checks against measurements give mean differences, for r²SCAN+rVV10 unless another method is named. Our marks were set beforehand. A value's is in brackets, and changes between compositions or stresses have to be within 50% of their size, with 80% going the right way.", "The polar phase's lattice constants, against measured ones of HfO2 with Ce, Y or Zr and of ZrO2: 0.6% off on 16 values (mark 1%). This met our marks.", "The HSE06 gap, against a film of Hf0.5Zr0.5O2: 6% too high on 1 value (mark 10%). This met our marks.", "The tetragonal phase's energy over the monoclinic's at 0 K, against the heats of that change in hot HfO2 and ZrO2: 28% too high on 2 values (mark 30%); the change is 98% off. This missed our marks.", "Whether the dopants with which one lab found a high remanent polarisation (Y, La, Sr, Ba, Nd, Sm and Er) favour polar over monoclinic HfO2, at 6.25%, more than those with a low one (Al, Ga, In, Mg, Co and Ni): 42 of 42 pairs go the right way. This met our marks. The order within either group wasn't tested.", "Which way HfO2's phases move with more Y, Sr, Ba, Mg or Ce, against experiment: 5 of 6 go the right way. This met our marks. The wrong one is Mg's.", "Other dopants weren't checked, nor the effects of vacancies or strain.", "VASP's r²SCAN+rVV10 differs by 6% on 23 energies (of 36 meV per formula unit on average).", "In undoped crystals, on 33 energies (of 47 meV per formula unit on average), the differences from the RPA are 6% for r²SCAN+rVV10, 33% for r²SCAN, 13% for PBEsol, 35% for LDA and 50% for HSE06.", "A doped cell's stress-free phases are searched twice, the second time harder. So a lower form may remain.", "Another quasi-random arrangement of the dopants changed 84 energies between phases by 24% on average, and 28 meV per formula unit at most."], "doubts": ["Some of these results are doubtful; see the notes after them."], "energy_over_the_polar_phase_meV_per_formula_unit": {"monoclinic (P2₁/c)": {"r²SCAN+rVV10": -23.5, "r²SCAN": -35.9, "PBEsol": -36.9, "LDA": -25.2, "HSE06": -46.7, "methods_agree_on_the_sign": "yes"}, "antipolar orthorhombic (Pbca)": {"r²SCAN+rVV10": -17.6, "r²SCAN": -12.1, "PBEsol": -12.2, "LDA": -18.1, "HSE06": -8.2, "methods_agree_on_the_sign": "yes"}, "tetragonal (P4₂/nmc)": {"r²SCAN+rVV10": -55.4, "r²SCAN": -45.8, "PBEsol": -50.3, "LDA": -72.7, "HSE06": -44.0, "methods_agree_on_the_sign": "yes"}}, "lowest_of_these": {"r²SCAN+rVV10": "tetragonal", "r²SCAN": "tetragonal", "PBEsol": "tetragonal", "LDA": "tetragonal", "HSE06": "monoclinic"}, "r²SCAN+rVV10_over_the_polar_phase_in_two_other_quasi_random_arrangements_searched_once_meV_per_formula_unit": [{"monoclinic": -0.9, "antipolar": -13.4, "tetragonal": -49.1}, {"monoclinic": -1.7, "antipolar": 1.5, "tetragonal": -39.0}], "changes": {"from": "ZrO2, stress-free", "the monoclinic (P2₁/c) phase's energy over the polar phase's, in meV per formula unit": {"r²SCAN+rVV10": 10.7, "r²SCAN": 14.5, "PBEsol": 15.8, "LDA": 14.3, "HSE06": 16.0, "methods_agree_on_the_sign": "yes"}, "the antipolar orthorhombic (Pbca) phase's energy over the polar phase's, in meV per formula unit": {"r²SCAN+rVV10": -3.8, "r²SCAN": -2.1, "PBEsol": -1.0, "LDA": -4.9, "HSE06": -0.8, "methods_agree_on_the_sign": "too close to tell"}, "the tetragonal (P4₂/nmc) phase's energy over the polar phase's, in meV per formula unit": {"r²SCAN+rVV10": -82.2, "r²SCAN": -76.2, "PBEsol": -76.3, "LDA": -82.8, "HSE06": -75.7, "methods_agree_on_the_sign": "yes"}, "the polar phase's gap, in eV": {"r²SCAN+rVV10": -0.47, "r²SCAN": -0.41, "PBEsol": -0.36, "LDA": -0.39, "HSE06": -0.49, "methods_agree_on_the_sign": "yes"}, "the polar phase's last filled and first empty levels, in eV": {"HSE06": [0.0, -0.49]}}, "phases": {"polar orthorhombic (Pca2₁)": {"search": "PET-MAD relaxed 283 starts, of which 222 kept this phase, and r²SCAN+rVV10 refined 18.", "r²SCAN+rVV10": {"a_b_c_A": [5.297, 5.113, 5.172], "volume_per_cation_site_A3": 35.02, "by_element": {"Eu": {"coordination": 6.9, "bond_A": 2.343, "bader_charge_e": 2.22}, "Zr": {"coordination": 6.5, "bond_A": 2.137, "bader_charge_e": 2.68}, "O": {"coordination": 3.3, "bond_A": 2.151, "bader_charge_e": -1.35}}, "mean_anion_shifts_from_fluorite_A": {"tetragonal_along_a": 0.311, "polar_along_c": 0.237, "antipolar_along_c": 0.228}, "rms_shift_from_the_pure_phase_A": 0.18}, "r²SCAN": {"a_b_c_A": [5.313, 5.125, 5.184]}, "PBEsol": {"a_b_c_A": [5.282, 5.101, 5.157]}, "LDA": {"a_b_c_A": [5.229, 5.068, 5.12]}, "gap_eV": {"r²SCAN+rVV10": 3.93, "r²SCAN": 3.99, "PBEsol": 3.51, "LDA": 3.51, "HSE06": 5.03}, "lowest_sites_found": [{"what": "anion vacancy", "bonded_sites": ["Zr", "Zr", "Zr"], "nearest_dopant_A": 3.5, "nearest_vacancy_A": 7.0}, {"what": "anion vacancy", "bonded_sites": ["Zr", "Zr", "Zr"], "nearest_dopant_A": 4.4, "nearest_vacancy_A": 7.0}]}, "monoclinic (P2₁/c)": {"search": "PET-MAD relaxed 171 starts, of which 170 kept this phase, and r²SCAN+rVV10 refined 18.", "r²SCAN+rVV10": {"a_b_c_A": [5.336, 5.186, 5.254], "angles_deg": [90.0, 90.0, 98.7], "volume_per_cation_site_A3": 35.93, "by_element": {"Eu": {"coordination": 6.7, "bond_A": 2.324, "bader_charge_e": 2.21}, "Zr": {"coordination": 6.5, "bond_A": 2.137, "bader_charge_e": 2.67}, "O": {"coordination": 3.3, "bond_A": 2.151, "bader_charge_e": -1.35}}}, "r²SCAN": {"a_b_c_A": [5.363, 5.206, 5.257], "angles_deg": [90.0, 90.0, 98.9]}, "PBEsol": {"a_b_c_A": [5.332, 5.183, 5.238], "angles_deg": [90.0, 90.0, 99.1]}, "LDA": {"a_b_c_A": [5.284, 5.144, 5.2], "angles_deg": [90.0, 90.0, 99.0]}, "gap_eV": {"r²SCAN+rVV10": 4.01, "r²SCAN": 4.04, "PBEsol": 3.55, "LDA": 3.52, "HSE06": 5.1}, "last_filled_and_first_empty_levels'_shifts_from_the_polar_phase_eV": {"HSE06": [-0.05, 0.02]}, "lowest_sites_found": [{"what": "anion vacancy", "bonded_sites": ["Eu", "Zr", "Zr"], "nearest_dopant_A": 2.1, "nearest_vacancy_A": 5.5}, {"what": "anion vacancy", "bonded_sites": ["Zr", "Zr", "Zr"], "nearest_dopant_A": 3.6, "nearest_vacancy_A": 5.5}]}, "antipolar orthorhombic (Pbca)": {"search": "PET-MAD relaxed 171 starts, of which 171 kept this phase, and r²SCAN+rVV10 refined 18.", "r²SCAN+rVV10": {"a_b_c_A": [5.251, 5.11, 5.158], "volume_per_cation_site_A3": 34.59, "by_element": {"Eu": {"coordination": 7.0, "bond_A": 2.345, "bader_charge_e": 2.22}, "Zr": {"coordination": 6.5, "bond_A": 2.141, "bader_charge_e": 2.68}, "O": {"coordination": 3.3, "bond_A": 2.156, "bader_charge_e": -1.35}}}, "r²SCAN": {"a_b_c_A": [5.267, 5.121, 5.172]}, "PBEsol": {"a_b_c_A": [5.232, 5.101, 5.145]}, "LDA": {"a_b_c_A": [5.185, 5.066, 5.106]}, "gap_eV": {"r²SCAN+rVV10": 4.13, "r²SCAN": 4.15, "PBEsol": 3.65, "LDA": 3.66, "HSE06": 5.23}, "last_filled_and_first_empty_levels'_shifts_from_the_polar_phase_eV": {"HSE06": [-0.03, 0.17]}, "lowest_sites_found": [{"what": "anion vacancy", "bonded_sites": ["Zr", "Zr", "Zr"], "nearest_dopant_A": 4.3, "nearest_vacancy_A": 2.9}, {"what": "anion vacancy", "bonded_sites": ["Zr", "Zr", "Zr", "Zr"], "nearest_dopant_A": 4.5, "nearest_vacancy_A": 2.9}]}, "tetragonal (P4₂/nmc)": {"search": "PET-MAD relaxed 171 starts, of which 171 kept this phase, and r²SCAN+rVV10 refined 18.", "r²SCAN+rVV10": {"a_b_c_A": [5.145, 5.143, 5.173], "volume_per_cation_site_A3": 34.22, "by_element": {"Eu": {"coordination": 7.8, "bond_A": 2.371, "bader_charge_e": 2.23}, "Zr": {"coordination": 6.7, "bond_A": 2.153, "bader_charge_e": 2.69}, "O": {"coordination": 3.4, "bond_A": 2.173, "bader_charge_e": -1.36}}, "rms_shift_from_the_pure_phase_A": 0.23, "share_of_Hf_and_Zr_with_eight_bonds_of_those_that_vacancies_allow": 0.86}, "r²SCAN": {"a_b_c_A": [5.158, 5.157, 5.19]}, "PBEsol": {"a_b_c_A": [5.13, 5.128, 5.155]}, "LDA": {"a_b_c_A": [5.087, 5.082, 5.104]}, "gap_eV": {"r²SCAN+rVV10": 4.42, "r²SCAN": 4.41, "PBEsol": 3.9, "LDA": 3.91, "HSE06": 5.57}, "last_filled_and_first_empty_levels'_shifts_from_the_polar_phase_eV": {"HSE06": [-0.05, 0.49]}, "lowest_sites_found": [{"what": "anion vacancy", "bonded_sites": ["Zr", "Zr", "Zr", "Zr"], "nearest_dopant_A": 4.2, "nearest_vacancy_A": 6.3}, {"what": "anion vacancy", "bonded_sites": ["Zr", "Zr", "Zr", "Zr"], "nearest_dopant_A": 4.2, "nearest_vacancy_A": 6.3}]}, "non-polar orthorhombic (Pbcn)": {"search": "PET-MAD relaxed 387 starts, of which 0 kept this phase, and r²SCAN+rVV10 refined 2.", "not_found": "In r²SCAN+rVV10 it relaxed to a structure nearer to the tetragonal phase. It ended 0.20 Å rms from the pure tetragonal phase, with 1 atom over 0.7 Å from its sites, and 12% of the way to the antipolar phase. That end lies at -28.8 meV per formula unit from the polar phase."}}, "r²SCAN+rVV10_structure_of_the_polar_phase": {"cell_A": [[10.593, 0.0, 0.0], [0.0, 10.227, 0.0], [0.0, 0.0, 10.344]], "fractional_positions": {"Eu": "0.0063 0.0039 0.0085; 0.2396 0.5086 0.2598; 0.5030 0.5103 0.5046; 0.4908 0.7484 0.7549", "Zr": "0.0191 0.0047 0.4993; 0.0043 0.2351 0.2569; 0.9874 0.2399 0.7526; 0.0144 0.5042 0.9987; 0.0101 0.5051 0.5061; 0.9837 0.7394 0.2519; 0.9829 0.7380 0.7510; 0.2394 0.0031 0.2507; 0.2329 0.0080 0.7509; 0.2662 0.2369 0.9967; 0.2697 0.2394 0.5019; 0.2336 0.5063 0.7541; 0.2616 0.7366 0.0005; 0.2437 0.7435 0.5202; 0.5146 0.0049 0.9964; 0.5303 0.0344 0.5029; 0.4829 0.2399 0.2388; 0.4853 0.2467 0.7518; 0.5176 0.5031 0.9965; 0.4874 0.7418 0.2317; 0.7350 0.0116 0.2472; 0.7367 0.0070 0.7417; 0.7558 0.2338 0.9828; 0.7742 0.2476 0.4921; 0.7251 0.5275 0.2600; 0.7371 0.5062 0.7457; 0.7659 0.7365 0.9918; 0.7634 0.7476 0.5014", "O": "0.1435 0.1434 0.1321; 0.1262 0.1422 0.3805; 0.1376 0.1387 0.6260; 0.1184 0.1455 0.8725; 0.0520 0.4029 0.1738; 0.1747 0.4038 0.4471; 0.0660 0.4049 0.6841; 0.1790 0.4037 0.9317; 0.1243 0.6498 0.1249; 0.1023 0.6438 0.3869; 0.1248 0.6356 0.6329; 0.1143 0.6376 0.8763; 0.0706 0.9082 0.1993; 0.1907 0.9097 0.4277; 0.0749 0.8952 0.6649; 0.1822 0.8954 0.9139; 0.3870 0.1004 0.1215; 0.3799 0.0908 0.3736; 0.3925 0.1197 0.6224; 0.3662 0.1018 0.8720; 0.3310 0.3368 0.1600; 0.4155 0.3396 0.4006; 0.3219 0.3461 0.6722; 0.4322 0.3378 0.9238; 0.3937 0.6043 0.1263; 0.3690 0.6694 0.3846; 0.3615 0.6116 0.6340; 0.3618 0.5986 0.8855; 0.3189 0.8397 0.1800; 0.3276 0.8656 0.6537; 0.4272 0.8395 0.9474; 0.6353 0.1369 0.1161; 0.6267 0.1530 0.3683; 0.6411 0.1543 0.6183; 0.6138 0.1368 0.8673; 0.5960 0.3959 0.1669; 0.6863 0.4066 0.4171; 0.5718 0.4079 0.6887; 0.6816 0.3996 0.9212; 0.6314 0.6463 0.1227; 0.6173 0.6532 0.3655; 0.6446 0.6426 0.6234; 0.6237 0.6294 0.8812; 0.5712 0.9100 0.1735; 0.6655 0.9065 0.4136; 0.5806 0.9199 0.6548; 0.6738 0.8968 0.9093; 0.8734 0.1534 0.1338; 0.8735 0.1036 0.3751; 0.8907 0.1074 0.6234; 0.8574 0.1083 0.8692; 0.9290 0.3482 0.4082; 0.8247 0.3459 0.6645; 0.9255 0.3394 0.9285; 0.8746 0.6002 0.1286; 0.8603 0.6133 0.3795; 0.8840 0.6093 0.6262; 0.8668 0.5976 0.8750; 0.8264 0.8572 0.1600; 0.9265 0.8465 0.4242; 0.8231 0.8460 0.6695; 0.9222 0.8300 0.9150"}}, "notes_on_the_results": {"doubts": ["Of two searches for the stress-free polar phase, before any neutral vacancy was added, the less distorted cell was kept, which lay 17% of the way to another phase or variant. The other, at 44%, was 22 meV per formula unit lower in r²SCAN+rVV10."]}, "run_times": ["one phase's search with PET-MAD, and its r²SCAN+rVV10 relaxations in our DFT code, 20 runs (94 atoms): 922 to 6,372 s each on 8 vCPUs (AMD EPYC, AMD EPYC 9755, Intel Xeon, Intel Xeon 6975P-C).", "tighter r²SCAN+rVV10 relaxations of the phases in our DFT code, 12 runs (94 atoms): 52 to 91 s each on 8 vCPUs (AMD EPYC 9755).", "r²SCAN+rVV10 single points in our DFT code, with a search for lower electronic states and Bader charges (94 atoms): 1,070 s on 8 vCPUs (AMD EPYC 9755).", "the phases, bands and saddle relaxed again in r²SCAN, in our DFT code, with steps from PET-MAD (94 atoms): 277 s on 8 vCPUs (AMD EPYC 9755).", "tighter r²SCAN relaxations of the phases in our DFT code (94 atoms): 239 s on 8 vCPUs (AMD EPYC 9755).", "r²SCAN single points in our DFT code, with a search for lower electronic states (94 atoms): 364 s on 8 vCPUs (AMD EPYC 9755).", "the phases, bands and saddle relaxed again in PBEsol, in our DFT code, with steps from PET-MAD (94 atoms): 176 s on 8 vCPUs (AMD EPYC 9755).", "tighter PBEsol relaxations of the phases in our DFT code (94 atoms): 202 s on 8 vCPUs (AMD EPYC 9755).", "PBEsol single points in our DFT code, with a search for lower electronic states (94 atoms): 241 s on 8 vCPUs (AMD EPYC 9755).", "the phases, bands and saddle relaxed again in LDA, in our DFT code, with steps from PET-MAD (94 atoms): 242 s on 8 vCPUs (Intel Xeon 6975P-C).", "tighter LDA relaxations of the phases in our DFT code (94 atoms): 180 s on 8 vCPUs (AMD EPYC 9755).", "LDA single points in our DFT code, with a search for lower electronic states (94 atoms): 198 s on 8 vCPUs (AMD EPYC 9755).", "HSE06 single points in our DFT code, with a search for lower electronic states (94 atoms): 40 s on one H100.", "r²SCAN+rVV10 single points in our DFT code, with a search for lower electronic states, 2 runs (94 atoms): 211 to 214 s each on 8 vCPUs (AMD EPYC 9755)."]}